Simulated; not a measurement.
{"formula": "SrBPO5", "space_group": "P3_121", "property": "elastic stiffness", "method": {"name": "r²SCAN, from the stresses under strains of about 1% with the atoms relaxed, at 0 K", "program": "dft", "known_error": "In our tests of r²SCAN on semiconductors and insulators without moments, the bulk modulus was typically 6% from the measured one (167 crystals), and the shear modulus 4%, mostly too high (57)."}, "notes": ["The constants are the independent ones, in Voigt's notation, with x along a and y in the plane of a and b.", "The first three moduli are a polycrystal's, as Hill's means of Reuss's and Voigt's bounds, and they give the sound speeds and the Debye temperature. The hydrostatic bulk modulus is a single crystal's, in the limit of zero pressure. The minimum conductivity is Cahill's estimate of what vibrations alone would carry in the same solid fully disordered, at high temperature, and isn't the crystal's.", "An elastically stable crystal can still have unstable vibrations.", "The remaining notes are on the crystal's structure and ground state.", "The gap in r²SCAN is typically 20 to 30% too narrow, by our tests."], "values": {"bulk_modulus_GPa": 98.2, "shear_modulus_GPa": 60.0, "young_modulus_GPa": 149, "poisson_ratio": 0.25, "elastically_stable": true, "elastic_constants_GPa": {"C11": 178, "C12": 64.6, "C13": 40.4, "C33": 240, "C44": 50.5, "C14": 0.5}, "density_g_per_cm3": 3.75, "hydrostatic_bulk_modulus_GPa": 97.9, "bulk_modulus_bounds_GPa": [97.9, 98.5], "shear_modulus_bounds_GPa": [58.4, 61.5], "universal_anisotropy_index": 0.28, "bulk_over_shear_modulus": 1.64, "young_moduli_along_x_y_z_GPa": [152, 152, 226], "linear_compressibilities_along_x_y_z_per_TPa": [3.63, 3.63, 2.95], "longitudinal_sound_speed_km_per_s": 6.89, "transverse_sound_speed_km_per_s": 4.0, "mean_sound_speed_km_per_s": 4.44, "debye_temperature_K": 584, "minimum_lattice_thermal_conductivity_W_per_m_K": 1.6}, "measured": ["Measured: density 3.77 g/cm³ (trigonal, experimental density).", "Measured: density 3.699 g/cm³ (trigonal, X-ray density)."], "structure": {"cell": {"a": 6.864, "c": 6.823}, "sites": [["Sr", "3a", 0.3936, 0, "1/3"], ["B", "3a", 0.9013, 0, "1/3"], ["P", "3b", 0.4047, 0, "5/6"], ["O", "3b", 0.9557, 0, "5/6"], ["O", "6c", 0.1381, 0.5869, 0.3119], ["O", "6c", 0.1498, 0.3373, 0.0387]], "relaxed_in": "r²SCAN", "starting_structure": "a measured one from the Crystallography Open Database"}, "ground_state": {"method": "r²SCAN", "program": "dft", "energy_above_hull_meV_per_atom": 0, "magnetic_order": "none"}, "run_times": {"this_property": ["r²SCAN relaxation in a fixed cell for the elastic constants, 5 runs (24 atoms, 5×5×5 k-mesh): from 10 s (1 step) to 41 s (6 steps) on 16 vCPUs (AMD EPYC), summing to 2.5 min."]}}